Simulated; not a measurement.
{"formula": "Ag3VF8", "space_group": "C222", "property": "electric field gradients and quadrupole couplings", "method": {"name": "r²SCAN", "program": "dft", "known_error": "In our tests on 74 crystals, none a known magnet or with a U, 83 quadrupole couplings lay typically 10% from the measured ones, but small ones can be far off, and in four salts with nearly degenerate d orbitals Fe's Mössbauer splittings were mostly 1.6 to 3 times too large."}, "notes": ["The gradients are for atoms at rest. Vzz is the tensor's principal value of largest size. A coupling is the size of eQVzz/h, for the isotope's tabulated quadrupole moment Q (Stone, IAEA, INDC(NDS)-0833, 2021). A site's number counts its element's sites in the structure's order.", "The gradients are those of the magnetic state, whose order, uneven filling of the orbitals or slight distortion can give a site a gradient or an asymmetry that the structure's symmetry forbids. Where it makes a site's atoms differ, the largest is given. An NQR line leaves out the hyperfine field of that order, which would split it.", "The remaining notes are on the crystal's structure and ground state.", "r²SCAN can choose the wrong magnetic order, or give one to a crystal that really has none."], "caution": "The crystal's structure or ground state is in some doubt; see the notes after the results.", "values": {"sites": {"Ag1": {"Vzz_1e21_V_per_m2": -8.6, "asymmetry": 0.3}, "Ag2": {"Vzz_1e21_V_per_m2": 7.24, "asymmetry": 0.24}, "V": {"Vzz_1e21_V_per_m2": 4.21, "asymmetry": 0.36, "Vzz_axis": "along b (towards a neighbouring F)", "isotope": "51V", "quadrupole_coupling_size_MHz": 5.29, "highest_NQR_line_MHz": 1.12}, "F1": {"Vzz_1e21_V_per_m2": -9.53, "asymmetry": 0.08}, "F2": {"Vzz_1e21_V_per_m2": 6.08, "asymmetry": 0.61}, "F3": {"Vzz_1e21_V_per_m2": 5.65, "asymmetry": 0.14}}}, "structure": {"cell": {"a": 5.492, "b": 10.96, "c": 7.077}, "sites": [["Ag", "2a", 0, 0, 0], ["Ag", "4k", 0.25, 0.25, 0.7611], ["V", "2d", 0, 0, 0.5], ["F", "4g", 0, 0.1918, 0], ["F", "4h", 0, 0.1671, 0.5], ["F", "8l", 0.2275, 0.012, 0.682]], "relaxed_in": "r²SCAN", "starting_structure": "a calculated one from the Alexandria database"}, "ground_state": {"method": "r²SCAN", "program": "dft", "energy_above_hull_meV_per_atom": 83, "magnetic_order": "ferrimagnetic", "kind_of_order_is_decided_in_this_method": false}, "notes_on_the_results": {"notes": ["By Löwdin's projections, V's d orbitals hold 2.94 electrons, and dxy + dx²−y² − (dxz + dyz)/2 − dz² is +0.14, with z along the axis of Vzz. These counts move charge from anions to cations, so they compare only between sites with like neighbours, and to about 0.03 electron. A positive imbalance makes Vzz more positive, but uneven p orbitals, which aren't counted, often outweigh it.", "The remaining notes are on the crystal's structure and ground state.", "The magnetic order is undecided, since the lowest states are too close to rank with confidence.", "The gap depends on the order: in r²SCAN and on the same k-points, another state, with opposed spins and no net moment, has a gap that is 0.06 eV wider.", "In r²SCAN, a gap as narrow as this crystal's is often half the real one, or less."]}, "run_times": {"this_property": ["r²SCAN single point with electric field gradients (12 atoms, 240 k-points, spin-polarised): 40 s on 16 vCPUs (AMD EPYC).", "r²SCAN single point (12 atoms, 240 k-points, spin-polarised): 48 s on 16 vCPUs (AMD EPYC).", "Together these used 23 vCPU-minutes."]}}